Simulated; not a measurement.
{"formula": "Ge2ON2", "space_group": "Cmc2_1", "property": "point defect", "of": {"defect": "O vacancy"}, "method": {"name": "DD-RSH-CAM supercell at one k-point, with the atoms held where r²SCAN left them after a search in PBEsol, and corrected for its size", "program": "VASP 6.6.1, with our DFT code for the band gap and the permittivities, and pydefect 0.10.1 for the correction", "known_error": "Seven anion vacancies' levels were 0.2 eV from measured ones on average."}, "notes": ["Charges from +2 to −2 were calculated, in a supercell of 60 atoms whose images lie 9.8 Å apart. There, at one mean-value k-point, away from Γ, VASP relaxed 13 defect structures with PBEsol, and then, with r²SCAN, the best at each charge that the defect held. A relaxation stops, often at its first step in the second functional, once it is predicted to gain under 4 meV more in the first or 8 meV in the second, and that gain is counted. One that runs out of steps may have up to 50 meV left. The size correction (after Kumagai and Oba) uses a static permittivity of 6.6 to 7.6 by axis.", "In our tests on nine oxides of Zn, Cd or main-group metals, DD-RSH-CAM's gap was always wider than the measured one, by 0.7 eV on average. So this gap may be too wide, and levels may lie nearer one edge or both than is given.", "The remaining notes are on the crystal's structure and ground state.", "The gap in r²SCAN is typically 20 to 30% too narrow, by our tests."], "caution": "Some of these results are doubtful; see the notes after them.", "structure": {"cell": {"a": 9.33, "b": 5.775, "c": 5.124}, "sites": [["Ge", "8b", 0.1751, 0.1542, 0], ["O", "4a", 0, 0.2404, 0.0817], ["N", "8b", 0.2083, 0.1283, 0.6508]], "relaxed_in": "r²SCAN", "starting_structure": "a measured one from the Crystallography Open Database"}, "values": {"host_band_gap_eV": 5.72, "stable_charges": [2, 0, -1], "transition_levels": [{"charges": "+2/0", "above_valence_band_eV": 2.22, "below_conduction_band_eV": 3.5}, {"charges": "0/-1", "above_valence_band_eV": 5.42, "below_conduction_band_eV": 0.3}]}, "ground_state": {"method": "r²SCAN", "program": "our DFT code", "energy_above_hull_meV_per_atom": 4, "magnetic_order": "none"}, "notes_on_the_results": {"notes": ["VASP then ran DD-RSH-CAM on five of the defect's structures and on the perfect cell, with the atoms held. Those are the states that were stable in r²SCAN or might become so, and the hybrid hasn't tested any other charge. The valence-band top is the perfect cell's highest level, moved by r²SCAN's step from its k-point to the true top, and the gap of 5.7 eV is DD-RSH-CAM's by our DFT code. DD-RSH-CAM's share of exact exchange falls from 100% at short range to 26% at long range, which is the inverse of the crystal's electronic permittivity, and is half way between at 0.4 Å.", "As the Fermi level rises through the gap, the defect's charge goes from +2 to 0, then −1. (+2/0) lies 2.22 eV above the valence-band top and 3.50 eV below the conduction-band bottom. It takes more than one electron at once (negative U), and there the charge +1 lies 0.63 eV higher. (0/−1) lies 5.42 eV above the valence-band top and 0.30 eV below the conduction-band bottom.", "Counting from the valence-band top, the study from r²SCAN's energies, in HSE06's gap of 4.4 eV, has (+2/0) at 1.09 eV; (0/−1) at 4.25 eV. That puts (+2/0) 3.35 eV and (0/−1) 0.18 eV below HSE06's conduction-band bottom.", "At a charge of +2, its 2 nearest Ge (at first 1.76 Å away) move about 0.55 Å outwards. At a charge of 0, its 2 nearest Ge (at first 1.76 Å away) move about 0.25 Å inwards. At a charge of −1, with one unpaired electron and 52% of the atoms' spin on two Ge, its 2 nearest Ge (at first 1.76 Å away) move about 0.25 Å inwards.", "At a charge of 0, DD-RSH-CAM leaves a force of 1.0 eV/Å, net of any in the perfect cell, on an atom, so that state might gain up to some tenths of an eV by relaxing.", "The remaining notes are on the crystal's structure and ground state.", "Only estimates put some other structures of this formula higher, so one may still be lower. They rest partly on a stored DFT result in VASP's r²SCAN, shifted by a fit to the scale of our DFT code's r²SCAN, and partly on structures that a learned potential relaxed, and DFT didn't."]}, "run_times": {"this_property": ["Our DFT code, r²SCAN DFPT permittivity and Born charges with their ground state (10 atoms, 72 k-points, further k-points of its own for the field's response): 17 s on 16 vCPUs (Intel Xeon).", "Our DFT code, RPA@r²SCAN dielectric matrix at one q-point with its ground state (10 atoms, 4 k-points, 1,239 empty bands, 150 eV screening cutoff): 22 s on 16 vCPUs (AMD EPYC).", "Our DFT code, DD-RSH-CAM single point (10 atoms, 48 k-points): 25 s on 16 vCPUs (AMD EPYC).", "Our DFT code, DD-RSH-CAM's screened stand-in single point with band energies (10 atoms, 48 k-points, bands at 2 k-points): 54 s on 16 vCPUs (AMD EPYC).", "Our DFT code, r²SCAN single point (10 atoms, 72 k-points): 11 s on 4 vCPUs (AMD EPYC).", "Our DFT code, HSE06 single point with band energies (10 atoms, 48 k-points, bands at 2 k-points): 41 s on 16 vCPUs (AMD EPYC).", "Our DFT code, r²SCAN single point with band energies (10 atoms, 180 k-points, bands at 4 k-points): 15 s on 4 vCPUs (AMD EPYC).", "Our DFT code, r²SCAN DFPT Γ-point phonons, permittivity and Born charges with their ground state (10 atoms, 72 k-points, further k-points of its own for the field's response): 11 s on 16 vCPUs (AMD EPYC).", "pydefect, finite-size charge corrections, 18 runs: 2 to 4 s each on 4 vCPUs, summing to 53 s.", "Its runs, timed or not, include those on the perfect crystal, and the semilocal search for the defect's structures."]}}